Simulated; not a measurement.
{"formula": "Ag4Al3", "space_group": "C2/m", "property": "relaxed structure and formation energy", "method": {"name": "r²SCAN", "program": "dft", "known_error": "On alloys and other crystals with few anions or none in our tests, it missed measured formation enthalpies by 0.05 eV per atom and volumes by 1.5% on average. Its competing phases and elements may have used any of our builds. Put on one zero, their energies agreed within 0.13 meV per atom in nine of ten, but about one magnetic run in fifty ended in another state."}, "notes": ["A learned potential took the relaxation's first steps, and DFT finished it. No distortion of lower symmetry was looked for, except any that an order of spins or orbitals brings, so the crystal may be unstable against one.", "The hull is built from a list of measured and predicted phases of these elements, in the same method. Most of those were relaxed by a learned potential and then loosely by DFT, which in a few left the potential's cell as it was.", "In our tests the cohesive energies of 22 transition metals missed by 0.4 eV per atom on average, and a compound carries its elements' errors in proportion.", "The states at the Fermi level are averaged over about 0.1 eV.", "A label such as Ag1 counts that element's sites, in the structure's order.", "The formation energy is relative to fcc Ag and fcc Al."], "values": {"formation_energy_eV_per_atom": -0.027, "energy_above_hull_meV_per_atom": 22, "cohesive_energy_eV_per_atom": 3.21, "band_gap_eV": 0.0, "states_at_fermi_level_per_eV_per_atom": 0.28, "unenhanced_sommerfeld_coefficient_mJ_per_K2_per_mol_of_atoms": 0.66, "density_g_per_cm3": 7.39, "volume_Å3_per_atom": 16.44, "magnetic_order": "none", "dimensions_of_bonding": 3, "is_polar": false, "nearest_neighbours_Å": {"Ag–Al": 2.75}, "neighbours": {"Ag1": "5 Al (2 at 2.75, 2 at 2.82 and 1 at 2.84 Å) and 7 Ag at 2.88 to 3.00 Å [cuboctahedron]", "Ag2": "5 Al (2 at 2.75, 2 at 2.77 and 1 at 2.80 Å) and 7 Ag at 2.88 to 2.96 Å [cuboctahedron]", "Al1": "6 Ag (4 at 2.75 and 2 at 2.84 Å) and 6 Al (2 at 2.88 and 4 at 2.91 Å) [cuboctahedron]", "Al2": "7 Ag at 2.75 to 2.82 Å and 5 Al (2 at 2.88, 2 at 2.91 and 1 at 2.95 Å) [cuboctahedron]"}, "lowest_mixture_of_other_formulas": [{"formula": "AgAl", "space_group": "Pmmn", "share_of_atoms": 0.714, "formation_energy_eV_per_atom": -0.043, "structure_is_from": "Alexandria"}, {"formula": "Ag3Al", "space_group": "R3", "share_of_atoms": 0.286, "formation_energy_eV_per_atom": -0.064, "structure_is_from": "the Materials Project"}], "energy_above_that_mixture_meV_per_atom": 22}, "structure": {"cell": {"a": 12.161, "b": 2.884, "c": 7.155, "beta": 113.46}, "sites": [["Ag", "4i", 0.132, 0, 0.4289], ["Ag", "4i", 0.2899, 0, 0.859], ["Al", "2a", 0, 0, 0], ["Al", "4i", 0.4226, 0, 0.2802]], "relaxed_in": "r²SCAN", "before_relaxation": {"source": "a calculated one from the Alexandria database", "space_group": "C2/m", "cell": {"a": 12.283, "b": 2.924, "c": 7.237, "beta": 113.78}, "sites": [["Ag", "4i", 0.1309, 0, 0.4301], ["Ag", "4i", 0.2905, 0, 0.8589], ["Al", "2a", 0, 0, 0], ["Al", "4i", 0.4222, 0, 0.2768]]}}, "notes_on_the_results": {"notes": ["Another structure of this formula, one from Alexandria in space group Immm, lies 10 meV per atom below the crystal. That structure has a formation energy of −0.037 eV per atom and 16.3 Å³ per atom, and is listed with 7 atoms in its primitive cell. On its own mesh of k-points, that structure's gap is zero in r²SCAN.", "No lower state came from starting with parallel spins."]}, "run_times": {"relaxation_and_ground_state": ["The learned potential PET-MAD, first guess at the structure, which DFT may not use (7 atoms): 10 s on 4 vCPUs (AMD EPYC).", "r²SCAN single point, 4 runs (7 atoms): from 11 s (300 k-points, light settings) to 22 s (300 k-points, spin-polarised, light settings) on 4 vCPUs (Intel Xeon), summing to 69 s.", "r²SCAN single point (7 atoms, 875 k-points): 6 s on 16 vCPUs (AMD EPYC).", "r²SCAN relaxation, 2 runs (7 atoms): 15 s (875 k-points, 5 steps) and 22 s (400 k-points, 7 steps) on 16 vCPUs (Intel Xeon).", "r²SCAN single point with band energies (7 atoms, 432 k-points, bands at 514 k-points): 6 s on 16 vCPUs (AMD EPYC).", "Together these used 18 vCPU-minutes."]}}